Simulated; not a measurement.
{"formula": "C4H12Cl4N2Pt", "space_group": "Cmce", "property": "band gap under pressure", "method": {"name": "r²SCAN+rVV10, from cells of slightly less and more volume with the shape and atoms relaxed, at 0 K", "program": "dft", "known_error": "In our tests of r²SCAN on nine mostly stiff crystals without moments, the gap's dE/d ln V was on average 1.0 eV from the measured one and its dE/dP 7 meV per GPa, though a soft crystal's error per GPa can be many times that."}, "notes": ["Its molecules, chains or layers are only weakly bound to one another, so the modulus, and any slope per GPa, is rough.", "The slopes leave out spin–orbit coupling, which can change them.", "The remaining notes are on the crystal's structure and ground state.", "In a crystal of molecules, the gap in r²SCAN+rVV10 was typically 35 to 45% narrower than by G₀W₀ in our tests.", "With spin–orbit coupling a gap in r²SCAN+rVV10 is usually too narrow, so it needn't be nearer the real one than the gap without."], "caution": "Some of these results are doubtful; see the notes after them.", "structure": {"cell": {"a": 12.005, "b": 8.531, "c": 10.134}, "sites": [["N", "8f", 0, 0.1175, 0.4001], ["H", "8f", 0, 0.0528, 0.3138], ["H", "8f", 0, 0.2341, 0.3732], ["H", "16g", 0.1046, 0.1659, 0.5604], ["H", "16g", 0.1749, 0.1062, 0.4146], ["Pt", "4a", 0, 0, 0], ["C", "16g", 0.1031, 0.0842, 0.4774], ["Cl", "16g", 0.1347, 0.0484, 0.8429]], "relaxed_in": "r²SCAN+rVV10", "starting_structure": "a measured one from the Crystallography Open Database"}, "values": {"gap_slope_with_pressure_meV_per_GPa": -33.7, "gap_slope_with_log_volume_eV": 0.63, "least_direct_gap_slope_with_log_volume_eV": 0.57, "hydrostatic_bulk_modulus_GPa": 18.7}, "ground_state": {"method": "r²SCAN+rVV10", "program": "dft", "energy_above_hull_meV_per_atom": 103, "band_gap_eV": 2.45, "band_gap_with_spin_orbit_eV": 2.22, "magnetic_order": "none"}, "notes_on_the_results": {"notes": ["With 2% less and more volume (steps of 0.02 in ln V), and the shape and atoms relaxed, the pressure changes by +0.40 and −0.35 GPa, which is a bulk modulus of 18.7 GPa. Each 1% of volume changes a by 0.37%, b by 0.44% and c by 0.19%.", "The r²SCAN+rVV10 gap changes by −13 meV when squeezed and by +12 meV when stretched, so dE/d ln V is 0.63 eV and dE/dP is −33.7 meV per GPa.", "The least direct gap changes by −13 meV when squeezed and by +10 meV when stretched, so its dE/d ln V is 0.57 eV and its dE/dP is −30.7 meV per GPa.", "A slope of under 1 eV in the volume is within the method's error, so even its sign is unsure."]}, "run_times": {"this_property": ["r²SCAN+rVV10 relaxation in a fixed cell, 6 runs (46 atoms, 96 k-points): from 17 s (1 step) to 52 s (6 steps) on 16 vCPUs (Intel Xeon), summing to 3.6 min.", "r²SCAN+rVV10 single point with band energies, 3 runs (46 atoms): from 13 s (3×3×3 k-mesh, bands at 28 k-points) to 20 s (3×3×3 k-mesh, bands at 46 k-points) on 16 vCPUs (Intel Xeon), summing to 47 s.", "Together these used 70 vCPU-minutes."]}}